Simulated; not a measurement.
{"formula": "Ca5LaS6", "space_group": "C2/m", "property": "plasma frequency and Fermi velocity", "method": {"name": "r²SCAN", "program": "The DFT code and BoltzTraP2 26.3.1", "known_error": "In our tests on 28 metals, its plasma frequencies missed the measured ones by 13% in the median and were mostly too high, most of all in the magnets Fe and FeSn, at 1.7 and 2.6 times the measured."}, "notes": ["BoltzTraP2 interpolated the bands from 214 irreducible k-points. The sums over the Fermi surface are at 300 K, without spin–orbit coupling. The plasma frequency is Drude's, unscreened. All electrons are taken to have one mean free path λ, which isn't calculated. Correlations that make electrons heavier are left out."], "structure": {"cell": {"a": 7.017, "b": 12.149, "c": 7.013, "beta": 109.46}, "sites": [["Ca", "2a", 0, 0, 0], ["Ca", "4g", 0, 0.3331, 0], ["Ca", "4h", 0, 0.1667, 0.5], ["La", "2d", 0, 0.5, 0.5], ["S", "4i", 0.2468, 0, 0.753], ["S", "8j", 0.247, 0.1688, 0.2477]], "relaxed_in": "r²SCAN", "starting_structure": "a calculated one from the Alexandria database"}, "values": {"plasma_frequency_eV": 2.8, "rms_fermi_velocity_1e5_m_per_s": 5.87, "resistivity_times_mean_free_path_1e-16_ohm_m2": 37.5, "lowest_plasma_frequency_eV": 2.61, "highest_plasma_frequency_eV": 2.99, "resistivity_times_mean_free_path_along_best_axis_1e-16_ohm_m2": 33.5, "resistivity_times_mean_free_path_along_worst_axis_1e-16_ohm_m2": 42.5}, "ground_state": {"method": "r²SCAN", "program": "dft", "energy_above_hull_meV_per_atom": 40, "magnetic_order": "none"}, "notes_on_the_results": {"notes": ["The plasma frequency is 2.99 eV at 15° from [101], 2.79 along b and 2.61 at 15° from [10−1], with a root mean square of 2.80. On their own k-mesh, these sums have 0.20 states per eV and atom at the Fermi level.", "The resistivity times λ is 33.5 × 10⁻¹⁶ Ω m² at 19° from the normal to the bc plane, 37.7 along b and 42.5 at 19° from c, with a harmonic mean of 37.5.", "The remaining notes are on the crystal's structure and ground state.", "The ground state's Fermi level lies about 0.7 eV above a gap of about 2.6 eV, with 1 electron between them for every 12 atoms."]}, "run_times": {"this_property": ["r²SCAN single point with band energies, 3 runs (12 atoms, 180 k-points): from 9 s (bands at 88 k-points) to 24 s (bands at 320 k-points) on 16 vCPUs (AMD EPYC), summing to 54 s.", "BoltzTraP2, band interpolation and Boltzmann transport, 2 runs (12 atoms, 3 bands): 4 s (88 irreducible k-points) and 4 s (214 irreducible k-points) on 4 vCPUs (AMD EPYC).", "Together these used 15 vCPU-minutes."]}}